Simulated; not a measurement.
{"formula": "VCuAu", "space_group": "P4/nmm", "property": "Mössbauer parameters", "of": {"nucleus": "197Au"}, "method": {"name": "r²SCAN", "program": "dft", "known_error": "Those of linear gold(I) were 11 to 38% too small, and those of square-planar gold(III) up to 1.9 mm/s off, most of all where the measured one is near zero. These runs use the DFT code's usual PAW data, as the ground state did."}, "notes": ["The hyperfine field rests on the calculated magnetic order, leaves out its orbital and dipolar parts, which can be as large, and isn't given as a value. It has hardly been tested at this nucleus, and may be several times off.", "Spin–orbit coupling is left out, which can move the gradients at and beside Au. In our tests it moved some heavy elements' by next to nothing, and Bi's in Bi₂Se₃ by over half.", "The gradients are those of the magnetic state, whose order, uneven filling of the orbitals or slight distortion can give a site a gradient or an asymmetry that the structure's symmetry forbids.", "The line was fitted to shifts from −1.47 to +2.45 mm/s, so one outside that range may be further off."], "caution": "Some of these results are doubtful; see the notes after them.", "values": {"sites": {"Au": {"isomer_shift_mm_per_s": null, "quadrupole_splitting_mm_per_s": -0.19, "contact_hyperfine_field_T": null}}}, "structure": {"origin_choice": 2, "cell": {"a": 2.708, "c": 11.702}, "sites": [["V", "2c", 0.25, 0.25, 0.0857], ["Cu", "2c", 0.25, 0.25, 0.4317], ["Au", "2c", 0.25, 0.25, 0.7366]], "relaxed_in": "r²SCAN", "starting_structure": "a calculated one from the Alexandria database"}, "ground_state": {"method": "r²SCAN", "program": "dft", "energy_above_hull_meV_per_atom": 80, "magnetic_order": "antiferromagnetic"}, "notes_on_the_results": {"notes": ["The parameters are for atoms at rest. Velocities are for the γ ray of 77.3 keV. The splitting has the sign of eQVzz, for the ground level's tabulated quadrupole moment Q of +547 mb (Stone, IAEA, INDC(NDS)-0833, 2021).", "At Au the isomer shift comes out as +2.70 mm/s.", "At Au, a coarser mesh of k-points changes the quadrupole splitting by 0.08 mm/s.", "So its gradient, in 10²¹ V/m², isn't given as a value: Vzz = −1.80 along c and η = 0.26.", "At Au the calculation gives a contact hyperfine field of size 4.3 T.", "By Löwdin's projections in the DFT code, Au's d orbitals hold 9.66 electrons, and dxy + dx²−y² − (dxz + dyz)/2 − dz² is −0.01, with z along the axis of Vzz. These counts move charge from anions to cations, so they compare only between sites with like neighbours, and to about 0.03 electron. A positive imbalance makes Vzz more positive, but uneven p orbitals, which aren't counted, often outweigh it.", "The isomer shift is against a source in Pt, from the density at the nucleus by a straight line that is fitted to the measured shifts of 12 sites. It misses those by nearly a fifth of their range, so the shift isn't given as a value.", "The remaining notes are on the crystal's structure and ground state.", "Only some starts reach its moments, and DFT often gives such a metal moments that the real one lacks, so this one's may not be real.", "In its magnetic order, a distortion strains the crystal by up to 0.5%, which is averaged out in the structure that is given."]}, "run_times": {"this_property": ["r²SCAN single point with electric field gradients (12 atoms, 1,056 k-points, spin-polarised): 54 s on 16 vCPUs (Intel Xeon).", "r²SCAN single point with electric field gradients on a coarser k-mesh as a check (12 atoms, 486 k-points, spin-polarised): 3.3 min on 4 vCPUs (Intel Xeon).", "r²SCAN single point, 2 runs (12 atoms, 486 k-points, spin-polarised): 31 to 91 s each on 16 vCPUs.", "Together these used 60 vCPU-minutes."]}}